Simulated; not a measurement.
{"fragment": "IrH(PF3)", "formula": "IrPHF3", "face": "Ir(111)", "about": "Part of a network of reactions for the thermal atomic layer deposition of Ir on itself. The slab was cut from the crystal at rev-vdW-DF2's lattice (a = 3.859 Å), and is 11.1 Å thick, with its lowest 67% of atoms held. In rev-vdW-DF2's tests of this slab with Cl, CO and an adatom, a finer k-mesh than the energies' moved an energy of adsorption by up to 0.02 eV (1.0%), a wider cell (where the site was the same) by 0.05 eV (2.3%), and more held layers by 0.06 eV (2.9%), where the percentages are of those energies' mean size.", "method": "Plane-wave PAW DFT. rev-vdW-DF2 made the structures and vibrations, from starts that learned potentials proposed, and r²SCAN+rVV10, optB88-vdW and RPBE are single points on those structures. optB88-vdW is close kin to rev-vdW-DF2, so their agreement shows little, and RPBE has no dispersion, so it binds large fragments too weakly. A star marks what is adsorbed. Each fragment is alone in its cell on a clean face, where a film that grows is crowded and rough. Energies are electronic, with no zero-point energy unless they say so. The slab is Ir96, with its lowest 64 atoms held, in a cell of 1.03 nm² by 30 Å, with a dipole correction. Its k-mesh is 2×2 shifted for structures and 3×3 shifted for energies, which are extrapolated from a Gaussian smearing of 0.2 eV. Each energy had a search for lower electronic states. rev-vdW-DF2's also tested for a magnet, and the other methods have spin only where it found one. Free molecules and solids were relaxed in rev-vdW-DF2 too, in cells and meshes of their own, and each method has one cutoff for them and the slab. Atoms count as bonded within 1.22 times the sum of their covalent radii plus 0.1 Å, and hollows of different stacking aren't told apart. Wavenumbers are with the slab held still, so by the reduced mass the stretch of a bond to one of its atoms is too low, by up to about half where that atom is much the lighter.", "search": "The learned potential PET-MAD relaxed 112 starts, which were made by docking it at random sites. It then tried 96 changes to the lowest. Another learned potential relaxed 144 more starts. DFT relaxed 4 of the proposed structures.", "known_errors": ["Against 9 binding energies of H, O and small molecules on Ru, Rh and Ir, derived from measurements, the mean absolute error was 0.33 eV (29% of the mean size) in rev-vdW-DF2, 0.49 (43%) in r²SCAN+rVV10, 0.33 (29%) in optB88-vdW and 0.29 (25%) in RPBE. In rev-vdW-DF2, all of them were too strong. RPBE's error is mostly that of NH₃ and two alkanes, which it binds too weakly or not at all. In rev-vdW-DF2, 7 differences between them of over 0.2 eV (0.61 on average) were 25% off, and 100% had the right sign. So rev-vdW-DF2 missed our pass mark (0.2 eV and 25%, with differences under 50% off and 85% right in sign). Trends between faces are barely tested. No measured case had a halogen, a precursor or a large ligand, or was on Mo or a compound.", "In all 26 whole reactions that were checked against tabulated enthalpies (of metal halides, carbonyls and RuO₄), all four methods put the way from the gaseous precursor to the film too far uphill, by a mean 1.6 to 1.9 eV a molecule (47% to 57% of the mean size). Their spread doesn't show this error, and how it's shared among the steps is unknown.", "A random 75 early fragments were searched again, about three times as hard and from another seed. In rev-vdW-DF2 that found a state over 0.1 eV lower (3% of a mean formation energy) in 6 of them, by at most 0.8 eV. The larger ones among them had had about 50 to 65 starts on PET-MAD, where later ones have 112."], "first_starts_that_became_something_else_on_PET-MAD": {"IrH(PF2)* + F*": 13, "IrH(PF2)F*": 5, "Ir(PF3)* + H*": 4, "IrH* + PF3*": 1, "others": 1}, "formation_energy_eV": {"reaction": "Ir(solid) + 3 HF(g) + PH3(g) → IrH(PF3)* + 2.5 H2(g)", "rev-vdW-DF2": -2.13, "r²SCAN+rVV10": -2.59, "optB88-vdW": -2.33, "RPBE": -1.4, "range": "1.19 eV, 56% of their mean size (0.46 eV without RPBE)", "signs": "agree"}, "in_rev-vdW-DF2": {"bonded": "Ir to 3 Ir", "bonds_to_the_slab_Å": {"Ir1–Ir(s)": [2.52, 2.52, 2.7]}, "own_bonds_Å": {"Ir1–P3": 2.16, "F2–P3": 1.57, "P3–F4": 1.57, "P3–F5": 1.57, "Ir1–H6": 1.61}, "bader_charge_e": 0.02, "bader_charges_e": {"Ir1": -0.02, "F2": -0.79, "P3": 2.5, "F4": -0.8, "F5": -0.79, "H6": -0.09}, "work_function_eV": {"clean": 5.75, "with_it": 5.71}, "d_band_centre_of_the_bonded_atoms_when_clean_eV": -2.13, "largest_move_of_a_slab_atom_Å": 0.12, "wavenumbers_cm-1": "17 23 31 55 76 126 196 199 253 350 351 468 506 575 831 845 849 2097", "poses_and_their_eV_above_it_on_the_structures_mesh": [["Ir to 3 Ir", 0.0], ["Ir to 3 Ir; H to 1 Ir", 0.07]], "structure_Å": "Ir1 0.00 0.00 2.01; F2 0.43 1.70 4.71; P3 1.12 0.71 3.71; F4 2.46 1.51 3.48; F5 1.67 -0.34 4.75; H6 -1.03 -0.60 3.08; Ir(s) -1.61 -0.91 0.05; Ir(s) 1.26 -0.95 0.04; Ir(s) -0.21 1.57 0.04"}, "doubts": ["Some of these results are doubtful; see the notes after them."], "notes_on_the_results": {"doubts": ["In DFT 1 of its 4 starts didn't stay whole, and the lowest of those became IrH* + PF3*, so this minimum may be a high and short-lived one, whose energy is no guide to how strongly the face binds it."]}, "run_times": ["a search for a fragment's poses with the learned potential PET-MAD (102 atoms): 1,141 s on 16 vCPUs (AMD EPYC).", "relaxations with a learned potential, and not DFT (102 atoms): 30 s on one shared H100.", "rev-vdW-DF2 relaxation of a slab, 5 runs (96 to 102 atoms): 58 to 748 s each on 16 vCPUs (AMD EPYC, Intel Xeon).", "rev-vdW-DF2 single point on a slab, with a search for lower electronic states, 3 runs (96 to 102 atoms): 37 to 548 s each on 16 vCPUs (AMD EPYC).", "r²SCAN+rVV10 single point on a slab, with a search for lower electronic states, 2 runs (96 to 102 atoms): 276 to 398 s each on 16 vCPUs (AMD EPYC).", "optB88-vdW single point on a slab, with a search for lower electronic states, 2 runs (96 to 102 atoms): 70 to 83 s each on 16 vCPUs (AMD EPYC).", "RPBE single point on a slab, with a search for lower electronic states, 2 runs (96 to 102 atoms): 52 to 94 s each on 16 vCPUs (AMD EPYC).", "rev-vdW-DF2 force constants of an adsorbate by finite differences in the DFT code (102 atoms): 1,794 s on 16 vCPUs (AMD EPYC)."]}